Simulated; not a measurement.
{"formula": "ZnS", "space_group": "P6_3mc", "property": "point defect", "of": {"defect": "S on Zn's site"}, "method": {"name": "HSE06 supercell at one k-point, with the atoms relaxed from where r²SCAN left them after a search in PBEsol, and corrected for its size, with r²SCAN's changes of energy in a larger supercell of 96 atoms", "program": "VASP 6.6.1, with our DFT code for the band gap and the permittivities, and pydefect 0.10.1 for the correction", "known_error": "This sort of defect wasn't checked systematically, but donors' levels deeper than 0.1 eV were 0.3 eV from measured ones on average, and anion vacancies' 0.5 eV; those tests had no larger supercell and no relaxation in the hybrid."}, "notes": ["Charges from +4 to −2 were calculated, in a supercell of 48 atoms whose images lie 9.8 Å apart. There, at one mean-value k-point, away from Γ, VASP relaxed 30 defect structures with PBEsol, and then, with r²SCAN, the best at each charge that the defect held. A relaxation stops, often at its first step in the second functional, once it is predicted to gain under 4 meV more in the first or 8 meV in the second, and that gain is counted. One that runs out of steps may have up to 50 meV left. The size correction (after Kumagai and Oba) uses a static permittivity of 8.2 to 8.8 by axis.", "Only the nearest neighbours are listed, so longer bonds may be left out.", "The remaining notes are on the crystal's structure and ground state.", "The gap in r²SCAN is typically 20 to 30% too narrow, by our tests."], "caution": "Some of these results are doubtful; see the notes after them.", "structure": {"cell": {"a": 3.806, "c": 6.245}, "sites": [["Zn", "2b", "1/3", "2/3", 0], ["S", "2b", "1/3", "2/3", 0.3743]], "relaxed_in": "r²SCAN", "starting_structure": "a measured one from the Crystallography Open Database"}, "values": {"host_band_gap_eV": 3.44, "stable_charges": [2, 1, 0, -1, -2], "transition_levels": [{"charges": "+2/+1", "above_valence_band_eV": 0.35, "below_conduction_band_eV": 3.09}, {"charges": "+1/0", "above_valence_band_eV": 0.53, "below_conduction_band_eV": 2.91}, {"charges": "0/-1", "above_valence_band_eV": 2.0, "below_conduction_band_eV": 1.44}, {"charges": "-1/-2", "above_valence_band_eV": 2.23, "below_conduction_band_eV": 1.2}], "capture_of_a_carrier": {"charge_before": -1, "captures": "hole", "zero_phonon_line_eV": 2.0, "relaxation_energy_eV": 0.91, "mean_phonon_energy_meV": 23, "huang_rhys_factor": 40.2, "classical_barrier_to_nonradiative_capture_eV": 0.33, "emission_peak_if_radiative_eV": 1.09, "emission_width_at_300_K_eV": 0.53}}, "ground_state": {"method": "r²SCAN", "program": "our DFT code", "energy_above_hull_meV_per_atom": 0, "magnetic_order": "none"}, "notes_on_the_results": {"notes": ["VASP then relaxed the perfect cell and six of the defect's structures in HSE06, on the same lattice. The perfect cell's atoms hardly moved. The valence-band top is the perfect cell's highest level, moved by r²SCAN's step from its k-point to the true top, and the gap of 3.4 eV is HSE06's by our DFT code.", "With r²SCAN, VASP also relaxed the states that are stable or nearly so in a larger supercell, of 96 atoms whose images lie 12.5 Å apart, and corrected them likewise. That changed their energies by +0.06 eV at +2, +0.01 eV at +1, −0.01 eV at 0, +0.02 eV at −1 and +0.04 eV at −2. HSE06 wasn't run in that cell, and its energies at those charges are given the same changes.", "As the Fermi level rises through the gap, the defect's charge goes from +2 to +1, then 0, then −1, then −2. (+2/+1) lies 0.35 eV above the valence-band top and 3.09 eV below the conduction-band bottom. (+1/0) lies 0.53 eV above the valence-band top and 2.91 eV below the conduction-band bottom. (0/−1) lies 2.00 eV above the valence-band top and 1.44 eV below the conduction-band bottom. (−1/−2) lies 2.23 eV above the valence-band top and 1.20 eV below the conduction-band bottom.", "Counting from the valence-band top, the study from r²SCAN's energies, in the same gap, has (+2/+1) at 0.21 eV; (+1/0) at 0.65 eV; (0/−1) at 1.95 eV; (−1/−2) at 2.16 eV.", "At a charge of +2, it has 3 S at 2.08 to 2.13 Å, where Zn had 4 S at 2.33 Å (of which 1 S is now 2.86 Å away). At a charge of +1, with one unpaired electron and 78% of the atoms' spin on two S, it has 3 S at 2.28 to 2.31 Å, where Zn had 4 S at 2.33 Å (of which 1 S is now 2.85 Å away), and lies 0.5 Å off the site. At a charge of 0, it has 3 S at 2.27 to 2.33 Å, where Zn had 4 S at 2.33 Å (of which 1 S is now 3.17 Å away), and lies 0.8 Å off the site. At a charge of −1, with one unpaired electron and 58% of the atoms' spin on one S, it has 1 S at 2.05 Å, where Zn had 4 S at 2.33 Å (of which 3 S are now 2.61 to 3.22 Å away), and lies 1.0 Å off the site. At a charge of −2, it has 1 S at 2.06 Å and 1 Zn at 2.28 Å, where Zn had 4 S at 2.33 Å (of which 3 S are now 2.75 to 3.34 Å away), and lies 1.5 Å off the site, and one S atom has moved 0.9 Å away from the defect's site.", "The defect's own relaxation in HSE06 gained 0.07 eV at +3, 0.20 eV at +2, 0.03 eV at +1, 0.02 eV at 0, 0.02 eV at −1 and 0.03 eV at −2.", "At a charge of −1 the defect can capture a hole from the valence-band top, which frees 2.00 eV. The atoms then move, by 4.9 amu^½ Å in mass-weighted distance, and give 0.91 eV to phonons, so the emission peaks at 1.09 eV. Of that relaxation, 0.12 eV is the correction for the cell's size, mostly for the ions' polarisation beyond it. The motion and its forces are only those within the cell. By the forces that set off that motion, the phonons' mean energy is 23 meV, and so the Huang–Rhys factor is 40. That makes the band 0.34 eV wide at half its height in the cold, and 0.53 eV at 300 K. The two states' parabolas cross 0.33 eV up, which is the classical barrier to capture without light. Any error in HSE06's gap passes into these energies. Stiff modes rule the phonons' mean energy, so the Huang–Rhys factor is a lower bound. In our one test, HSE06 put the emission of C in GaN 0.6 eV too low.", "The charges +1 and −1 are stable by 0.11 eV at most, which is within this method's error, so they may not all be stable. HSE06 often makes so wide a gap too narrow, by a few tenths of an eV or, in the widest, by over 2 eV, so levels may lie further from one edge or both than is given, and one just inside the true gap may be missed.", "Another form of this crystal is 3 meV per atom lower, so this one may be unstable to a distortion that this supercell can't hold."]}, "run_times": {"this_property": ["Our DFT code, r²SCAN single point (4 atoms, 144 k-points): 4 s on 4 vCPUs (Intel Xeon 6975P-C).", "Our DFT code, HSE06 single point (4 atoms, 144 k-points): 5 s on 16 vCPUs (AMD EPYC).", "Our DFT code, r²SCAN single point with band energies (4 atoms, 320 k-points, bands at 4 k-points): 2 s on 4 vCPUs (AMD EPYC 9R45).", "Our DFT code, r²SCAN DFPT Γ-point phonons, permittivity and Born charges with their ground state (4 atoms, 245 k-points, further k-points of its own for the field's response): 39 s on 4 vCPUs (Intel Xeon Platinum 8488C).", "pydefect, finite-size charge corrections, 38 runs: 2 to 3 s each on 4 vCPUs (AMD EPYC), summing to 84 s.", "Its runs, timed or not, include those on the perfect crystal, and the semilocal search for the defect's structures."]}}